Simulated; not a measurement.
{"formula": "CaO", "space_group": "Fm-3m", "property": "the optical frequencies, with the atoms that move in each", "method": {"name": "lattice dynamics at Γ, starting from the crystal as relaxed in AM05", "program": "VASP 6.6.1", "run_in": "AM05", "as_run": ["VASP calculated the vibrations at Γ from displacements in AM05, for the relaxed crystal."], "in_general": "The harmonic frequencies at the zone centre of the primitive cell are calculated in the ground state's own method and magnetic order, for a metal or an insulator. They leave out the longitudinal shift, anharmonicity and the rest of the zone, so they can't show that a crystal is stable. Against 15 or more crystals' measurements, r²SCAN's and HSE06's highest frequency was typically 2 or 3% off, more if soft. Our DFT code gives the force constants, or VASP the forces on displaced atoms, from which our own scripts take them. The scripts impose the crystal's symmetry and the acoustic sum rule, and find the modes."}, "notes": ["VASP calculated the vibrations at Γ from displacements in AM05, for the relaxed crystal."], "values": {"lowest_optical_vibration_at_Γ_in_cm⁻¹": 263, "highest_vibration_at_Γ_without_the_longitudinal_shift_in_cm⁻¹": 263}, "structure": {"cell": {"a": 4.778}, "sites": [["Ca", "4a", 0, 0, 0], ["O", "4b", 0.5, 0.5, 0.5]], "relaxed_in": "AM05", "starting_structure": "a measured one from the Crystallography Open Database"}, "notes_on_the_results": {"notes": ["Optical vibrations at Γ in cm⁻¹: 263 (×3). Its kinetic energy is 71% O and 29% Ca. In a polar crystal these are the transverse frequencies.", "Each element's frequency in cm⁻¹, if one of its atoms moved in every primitive cell, all in step, with the other atoms held, as a root mean square over sites and directions: Ca 141 and O 223. That leaves out the forces between an atom and its own copies, the nearest 3.4 Å away, so an atom that moved alone could be far faster. The root mean square of all the frequencies at Γ, with the three acoustic ones as zero, is 186 cm⁻¹."]}, "run_times": {"this_calculation": ["VASP, AM05 forces in one displaced cell for Γ phonons, 2 runs (2 atoms, 7×7×7 k-mesh): 13 to 14 s each on 16 vCPUs."]}}